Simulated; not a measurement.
{"formula": "Na2CrTi2Se6", "space_group": "P-1", "property": "lattice thermal conductivity", "of": {"temperature_K": 600}, "method": {"name": "the phonons' Boltzmann equation with three-phonon, four-phonon and isotope scattering but none by spins, and wave-like tunnelling between branches, on forces from r²SCAN", "program": "The DFT code, phono3py 4.13 and FourPhonon 1.3, with our own scripts for the force constants", "known_error": "Our test against measurement left out runs that failed such a check."}, "notes": ["The crystal is taken as perfectly ordered, and any mixing of its elements on one kind of site, as in a solid solution, would usually lower the conductivity, and greatly if their masses differ widely.", "The forces are those of the ferromagnetic state that was calculated, at 0 K. Heat that the spins carry is left out, and so is their scattering of phonons. That scattering would lower the lattice's part, above all where the spins are disordered. In our test at 300 K, MnF₂, MnO and MnTe, and NiO and Fe₂O₃ with a U, came out at 0.7 to 1.4 times their measured conductivities, but Cr₂O₃ at 3.4 times.", "An element's sites are numbered in the order in which the structure lists them.", "Wavevectors q are in the reciprocal axes of the conventional cell.", "The remaining notes are on the crystal's structure and ground state.", "r²SCAN can choose the wrong magnetic order, or give one to a crystal that really has none."], "caution": "Some of these results are doubtful; see the notes after them.", "structure": {"cell": {"a": 6.34, "b": 6.379, "c": 7.377, "alpha": 72.56, "beta": 82.29, "gamma": 60.4}, "sites": [["Na", "2i", 0.3287, 0.8255, 0.4984], ["Cr", "1a", 0, 0, 0], ["Ti", "2i", 0.3474, 0.3064, 0.0005], ["Se", "2i", 0.0024, 0.2603, 0.2024], ["Se", "2i", 0.3182, 0.0801, 0.7808], ["Se", "2i", 0.3329, 0.5965, 0.2024]], "relaxed_in": "r²SCAN", "starting_structure": "a calculated one from the Alexandria database"}, "values": {}, "ground_state": {"method": "r²SCAN", "program": "dft", "energy_above_hull_meV_per_atom": 9, "magnetic_order": "ferromagnetic", "kind_of_order_is_decided_in_this_method": false}, "notes_on_the_results": {"notes": ["The conductivity isn't settled, since the fitted force constants miss the harmonic forces by 36.7%, where the limit is 5%. That is a failure of the fit, which in a magnet or a metal can come of the electrons changing their state as the atoms move.", "The solution itself came to 1.17 W/(m K), as a mean over directions. That and the figures below may be far off, and count as no values. The force constants were fitted to the forces in 70 randomly displaced supercells, with Born charges found by perturbation theory with PBEsol+U, on the crystal as relaxed in that, with a U of 2.8 eV on Cr and 4 eV on Ti.", "By direction, the solution came to 1.44 W/(m K) along a, 1.46 along b and 0.68 along c, and its principal values are 0.61, 1.44 and 1.48. The lowest lies 2° from the normal to a and b.", "The heat capacity is 1.82 MJ/(m³ K). In displacements as large as classical thermal motion's, the cubic forces are 29% of the harmonic ones. The strongest bonds set that figure, which says little of a loosely held atom. Over all the modes, most of which carry little heat, the phonons' widths are on average 4.5% of their frequencies. Four-phonon collisions make 15% of the scattering of those that carry the heat.", "Half of the heat is carried by phonons below 58 cm⁻¹, and nine tenths below 135, in a spectrum that reaches 289. Half is carried by free paths of over 5.8 nm, in modes that hold 1.7% of the heat capacity. Half is carried by phonons that are faster than 2.2 km/s, and half by those that live longer than 2.5 ps. These medians follow whichever modes still carry the heat, so more scattering can raise them. Those figures are of the mean over directions. In the worst one, half of the heat is carried by modes that hold 1.3% of the heat capacity, and the carriers' velocities have a median component that way of 0.89 km/s, and their lifetimes a median of 2.2 ps. In the best, those are 1.1%, 1.8 km/s and 2.4 ps.", "By frequency, in steps of 20 cm⁻¹ from zero, the shares of the heat are 4, 26, 23, 19, 9, 5, 4, 4 and 2%, with 4% above 180. By branch, counted from the lowest at each wavevector, the first 6 carry 16, 23, 34, 3, 2 and 2%, and the other 27 together 19%.", "These are the 8 modes with the largest shares of the heat on this mesh of 729 wavevectors, each with its number of equivalent wavevectors, its frequency, speed and lifetime, and their joint share: branch 3 at q = (1/9, 0, 0), ×2, 32 cm⁻¹, 4.5 km/s, 13 ps, 2.9%; branch 3 at q = (0, 1/9, 0), ×2, 32 cm⁻¹, 4.6 km/s, 8.6 ps, 1.8%; branch 3 at q = (1/9, 1/9, 0), ×2, 32 cm⁻¹, 4.5 km/s, 7.8 ps, 1.6%; branch 3 at q = (0, 0, 1/9), ×2, 20 cm⁻¹, 3.6 km/s, 13 ps, 1.3%; branch 3 at q = (1/9, 1/9, 1/9), ×2, 34 cm⁻¹, 4.4 km/s, 5.8 ps, 1.1%; branch 3 at q = (2/9, 1/9, 1/9), ×2, 53 cm⁻¹, 4.1 km/s, 8.2 ps, 1.0%; branch 3 at q = (0, 1/9, 1/9), ×2, 34 cm⁻¹, 4.5 km/s, 5.0 ps, 1.0%; branch 2 at q = (0, 1/9, 1/9), ×2, 21 cm⁻¹, 3.0 km/s, 11 ps, 0.9%. The modes nearest Γ also stand for the longer waves that the mesh misses, so their shares, and those of the lowest frequencies, depend on the mesh. The four-phonon rates are sampled at random, so the lifetime and share of a mode that is scattered mostly that way can be far off.", "It would be 15% higher without four-phonon scattering, the same with one isotope of each element, and the same by relaxation times, which treat every collision as resisting the flow. Tunnelling between modes gives 27% of it, or 0.32 W/(m K), which is left out of the shares of the heat above. Our own correction for the longest sound waves, which phono3py's mesh samples poorly, gives 7% of the conductivity. In grains of 100 nm, whose walls scatter every phonon, it is 1.08 W/(m K), or 92% as much. That includes 0.32 W/(m K) of tunnelling, which was calculated again with the walls' scattering added to the modes' widths. Of the heat in those grains, tunnelling aside, half is carried below 60 cm⁻¹ and nine tenths below 139, and the lowest three branches carry 70%. With tunnelling, the conductivity within such a grain is 1.32 W/(m K) along a, 1.35 along b and 0.64 along c. Tunnelling isn't calculated again for the mean values without four-phonon scattering and with one isotope of each element, but is held at 0.32 W/(m K).", "By the fitted force constants, the lowest optical mode at Γ is 85 cm⁻¹, with 56% of its kinetic energy on Se (33% on Se2 and 14% on Se1), 29% on Ti and 11% on Na; and the lowest mode of the waves that double the cell, at q = (0, 0, 1/2), is 30 cm⁻¹, moving the atoms mostly along a, with 66% of its kinetic energy on Se (23% on Se2 and 23% on Se3) and 28% on Ti. Under 40 cm⁻¹ the fit can be off by tens of cm⁻¹, and can hide a weak instability. A mode can be low because its atoms are heavy, so these shares needn't show which atom is held most loosely.", "At 600 K its phonons are strongly damped. Heat then also shifts their frequencies, which is left out, and can change the value by a third or more.", "A separate calculation of its harmonic spectrum, by frozen waves, found no imaginary mode at its own wavevectors.", "The remaining notes are on the crystal's structure and ground state.", "The crystal's relaxation began in space group C2/m with 11 atoms in the primitive cell, and didn't keep that symmetry.", "The magnetic order is undecided, since an order that lay near or below parallel spins in rougher runs has no final run on this structure.", "Without a U, the gap in r²SCAN of a compound with moments on an open d shell can be several times too narrow."]}, "run_times": {"this_property": ["Drawing of randomly displaced supercells: 2 s on 4 vCPUs (Intel Xeon).", "r²SCAN single point, 74 runs (spin-polarised): from 72 s (66 atoms, 18 k-points) to 9.4 min (110 atoms, 18 k-points) on 16 vCPUs, summing to 5.2 h.", "PBEsol+U single point, 9 runs (spin-polarised): from 10 s (22 atoms, 24 k-points) to 77 s (22 atoms, 90 k-points) on 16 vCPUs, summing to 4.4 min.", "PBEsol+U single point, 4 runs (22 atoms, spin-polarised): from 13 s (12 k-points, light settings) to 39 s (18 k-points) on 4 vCPUs (AMD EPYC), summing to 1.8 min.", "PBEsol+U search for the lowest filling of the orbitals, 3 runs (22 atoms, 8 k-points, spin-polarised, light settings): 42 s to 14 min each on 4 vCPUs (AMD EPYC), summing to 28 min.", "PBEsol+U relaxation, 2 runs (22 atoms, 48 k-points, spin-polarised): 46 s (2 steps) and 2.2 min (6 steps) on 16 vCPUs.", "PBEsol+U single point with band energies, 2 runs (11 atoms, 180 k-points, spin-polarised): 29 s (bands at 22 k-points) and 57 s (bands at 305 k-points) on 16 vCPUs.", "PBEsol+U DFPT permittivity and Born charges with their ground state (11 atoms, 100 k-points, 800-point k-mesh for the field's response in a reduced basis, spin-polarised): 6.4 min on 32 vCPUs (Intel Xeon).", "phono3py and FourPhonon, phonon Boltzmann transport with three-phonon scattering and randomly sampled four-phonon processes, after a fit of force constants to given forces (11 atoms, 729 three-phonon q-points): 6.1 min on 16 vCPUs (Intel Xeon).", "Together these used 93 vCPU-hours."]}}